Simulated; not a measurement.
{"formula": "Mg14NiZn", "space_group": "P-6m2", "property": "electric field gradients and quadrupole couplings", "method": {"name": "r²SCAN", "program": "our DFT code", "known_error": "In our tests on 74 crystals, 83 quadrupole couplings of various elements lay typically 10% from the measured ones, and within 25% four times in five, though small ones can be far off."}, "notes": ["The gradients are for atoms at rest. Vzz is the tensor's principal value of largest size. A coupling is the size of eQVzz/h, for the isotope's tabulated quadrupole moment Q (Stone, IAEA, INDC(NDS)-0833, 2021). A site's number counts its element's sites in the structure's order.", "The gradient at Ni is less sure than the known error says. In our repeats of gradients over 0.3 × 10²¹ V/m² that passed our other checks, our DFT code's and VASP's sizes differed by over a quarter at 17 of 48 sites of Ni and 12 of 44 of Ir, against 4% of all others."], "caution": "Some of these results are doubtful; see the notes after them.", "structure": {"cell": {"a": 6.213, "c": 9.809}, "sites": [["Mg", "2g", 0, 0, 0.2526], ["Mg", "3j", 0.8347, 0.1653, 0], ["Mg", "3k", 0.8327, 0.1673, 0.5], ["Mg", "6n", 0.4931, 0.5069, 0.2437], ["Ni", "1c", "1/3", "2/3", 0], ["Zn", "1d", "1/3", "2/3", 0.5]], "relaxed_in": "r²SCAN", "starting_structure": "a calculated one from the Alexandria database"}, "values": {"sites": {"Mg1": {"Vzz_1e21_V_per_m2": -0.05, "asymmetry": 0.0, "isotope": "25Mg", "quadrupole_coupling_size_MHz": 0.261, "highest_NQR_line_MHz": 0.078}, "Mg2": {"Vzz_1e21_V_per_m2": -0.25, "asymmetry": 0.72, "isotope": "25Mg", "quadrupole_coupling_size_MHz": 1.19, "highest_NQR_line_MHz": 0.329}, "Mg3": {"Vzz_1e21_V_per_m2": 0.38, "asymmetry": 0.22, "isotope": "25Mg", "quadrupole_coupling_size_MHz": 1.85, "highest_NQR_line_MHz": 0.549}, "Mg4": {"Vzz_1e21_V_per_m2": -0.33, "asymmetry": 0.22, "isotope": "25Mg", "quadrupole_coupling_size_MHz": 1.6, "highest_NQR_line_MHz": 0.475}, "Ni": {"Vzz_1e21_V_per_m2": 0.66, "asymmetry": 0.0, "isotope": "61Ni", "quadrupole_coupling_size_MHz": 2.6, "highest_NQR_line_MHz": 1.3}, "Zn": {"Vzz_1e21_V_per_m2": -1.13, "asymmetry": 0.0, "Vzz_axis": "along c", "isotope": "67Zn", "quadrupole_coupling_size_MHz": 3.32, "highest_NQR_line_MHz": 0.996}}}, "ground_state": {"method": "r²SCAN", "program": "our DFT code", "energy_above_hull_meV_per_atom": 74, "magnetic_order": "none"}, "notes_on_the_results": {"notes": ["At Mg1, Mg2, Mg3, Mg4 and Ni, a coarser mesh of k-points may change the gradient by up to a quarter, or by 0.04 × 10²¹ V/m² where it is small."]}, "run_times": {"this_property": ["Our DFT code, r²SCAN single point with electric field gradients (16 atoms, 700 k-points): 40 s on 16 vCPUs (Intel Xeon).", "Our DFT code, r²SCAN single point with electric field gradients (16 atoms, 320 k-points): 39 s on 4 vCPUs (Intel Xeon).", "Together these used 13 vCPU-minutes."]}}